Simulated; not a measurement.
{"formula": "LaS", "space_group": "Fm-3m", "property": "shifts of the vibrations at Γ with pressure", "method": {"name": "harmonic modes at Γ, from force constants by displacements in r²SCAN+rVV10, in cells with 2% less and more volume, with the shape and atoms relaxed", "program": "The DFT code, with our own scripts for the modes and their slopes", "known_error": "In our only test on a metal, Sb, the slope was nearly twice the measured one, while in 14 insulators without moments, half of 62 measured slopes, all under 10 cm⁻¹ per GPa, were met within 0.4."}, "notes": ["A Grüneisen parameter is −d ln ν/d ln V, and a slope is that times the frequency over the bulk modulus, both at zero pressure and 0 K.", "In our tests on 20 non-magnetic metals in r²SCAN, 1.5 times the k-points along each axis changed the highest line's Grüneisen parameter by 3% or less in 18, and by 10 and 14% in the other two.", "In our tests, two codes' Grüneisen parameters differed by up to 0.15 for lines above 170 cm⁻¹, and mostly by up to 0.4 for those from 90 to 150, and none under 90 was compared.", "The k-points can move a metal's low modes far: in our tests a denser mesh raised one by half in one metal, and made a large imaginary one real in another."], "caution": "Some of these results are doubtful; see the notes after them.", "structure": {"cell": {"a": 5.866}, "sites": [["La", "4a", 0, 0, 0], ["S", "4b", 0.5, 0.5, 0.5]], "relaxed_in": "r²SCAN+rVV10", "starting_structure": "a measured one from the Crystallography Open Database"}, "values": {"highest_mode_slope_cm-1_per_GPa": 5.3, "highest_mode_gruneisen_parameter": 1.77, "least_gruneisen_parameter_of_modes_from_50_cm-1": 1.77, "modes": [{"frequency_cm-1": 264, "symmetry": "T1u", "allowed_in": "infrared", "gruneisen_parameter": 1.77, "slope_cm-1_per_GPa": 5.3, "kinetic_energy_and_motion": "S 81%, La 19%"}], "bulk_modulus_GPa": 87}, "measured": ["Measured: bulk modulus 89 GPa."], "ground_state": {"method": "r²SCAN+rVV10", "program": "dft", "energy_above_hull_meV_per_atom": 0, "magnetic_order": "none"}, "notes_on_the_results": {"notes": ["If it's really a metal, free electrons largely hide the infrared lines.", "A separate calculation of its harmonic spectrum, by frozen waves, found no imaginary mode at its own wavevectors."]}, "run_times": {"this_property": ["r²SCAN+rVV10 relaxation in a fixed cell, 3 runs (2 atoms, 16×16×16 k-mesh, 1 step): 8 to 9 s each on 4 vCPUs (AMD EPYC), summing to 26 s.", "r²SCAN+rVV10 finite-difference Γ-point phonons with their ground state, 3 runs (2 atoms, 16×16×16 k-mesh): 14 to 18 s each on 16 vCPUs (AMD EPYC), summing to 49 s.", "Together these used 15 vCPU-minutes."]}}